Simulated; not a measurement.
{"material": "PtSeTe on HfSeS", "family": "stacked monolayers of transition-metal dichalcogenides", "design": {"first": "HfSeS", "second": "PtSeTe"}, "what": "The band offsets of one monolayer on another. The barrier for an electron is the second sheet's conduction edge less the first's, and for a hole the first's valence edge less the second's. Where a sheet's two faces are of different elements, the one named last faces the other sheet. A polar sheet's free structure may be given either way up. No sheet's stability was tested. Structures are Cartesian, in Å.", "method": "Each free sheet is relaxed in r²SCAN+rVV10 within its structure type, after a rough relaxation in PBEsol. Its band edges against the vacuum are HSE06's, with r²SCAN's shift by spin–orbit coupling. A slightly strained common cell, relaxed in r²SCAN+rVV10, adds the dipole that joining makes. It stands for a twisted or incommensurate stack, on which the spacing and binding depend. The sheets' mixing of states and screening of each other are left out, as are excitons, and an alloy is one ordered cell. All is in VASP, without spin polarisation.", "check_against_measurements": {"summary": "Five measured barriers for electrons, all between dichalcogenides of Mo, W or Pt, were missed by 0.07 eV on average, and the difference between two that share a sheet by 0.13 eV, against 0.29 for predicting no change. Three are differences of excitons' energies that neglect their binding, so are probably too small (Baranowski 2017, Catanzaro 2023, Zhao 2024), one is converted from a valence offset (Li 2021, with Goryca 2019's gaps), and the only one from tunnelling spectra was missed by 0.26 eV (Zhang 2025). No polar sheet, no sheet of Zr, Hf or Pd, and no gap or binding energy was checked.", "properties": {"barrier for electrons": {"bar": "missed, with only five measured junctions and four independent changes, where it asks for six of each (their error in a change was 0.13 eV, against 0.29 for predicting none)", "least_change_taken_as_resolved": "0.3 eV"}}, "failed": {"barrier for holes": "an error in a change of 1.12 eV, against a bar of 0.35 and 1.07 for predicting no change, mostly through three doubtful measurements among nine"}}, "caution": "Some of these results are doubtful; see the notes after them.", "first": {"name": "HfSeS", "formula": "HfSeS", "structure_type": "octahedra, like CdI₂", "edges_against_the_facing_vacuum_eV": {"r2SCAN": {"valence": -6.076, "conduction": -4.917}, "HSE06": {"valence": -6.325, "conduction": -4.769}, "HSE06_with_spin_orbit_shift": {"valence": -6.178, "conduction": -4.767}}, "edges_in_this_cell's_zone": ["Γ", "M"], "gap_eV": 1.411, "least_direct_gap_eV": 2.289, "vacuum_rise_from_far_to_facing_side_eV": -0.069, "before_relaxing": {"symbols": ["S", "Hf", "Se"], "cell": [[3.6465, 0.0, 0.0], [-1.82325, 3.157962, 0.0], [0.0, 0.0, 17.129279]], "positions": [[-0.0, 2.105308, 7.0], [0.0, 0.0, 8.438812], [1.82325, 1.052654, 10.129279]]}, "relaxed": {"symbols": ["S", "Hf", "Se"], "cell": [[3.689182, 0.0, 0.0], [-1.844591, 3.194925, 0.0], [0.0, 0.0, 16.992775]], "positions": [[-0.0, 2.12995, 7.0], [-0.0, 0.0, 8.385896], [1.844591, 1.064975, 9.992775]]}}, "second": {"name": "PtSeTe", "formula": "PtTeSe", "structure_type": "octahedra, like CdI₂", "edges_against_the_facing_vacuum_eV": {"r2SCAN": {"valence": -4.976, "conduction": -3.849}, "HSE06": {"valence": -5.115, "conduction": -3.682}, "HSE06_with_spin_orbit_shift": {"valence": -4.844, "conduction": -3.713}}, "edges_in_this_cell's_zone": ["Γ", "0.82 Å⁻¹ from Γ"], "gap_eV": 1.131, "least_direct_gap_eV": 1.656, "vacuum_rise_from_far_to_facing_side_eV": -0.883, "before_relaxing": {"symbols": ["Se", "Pt", "Te"], "cell": [[3.6608, 0.0, 0.0], [-1.8304, 3.170346, 0.0], [0.0, 0.0, 17.188142]], "positions": [[-0.0, 2.113564, 7.0], [0.0, 0.0, 8.444454], [1.8304, 1.056782, 10.188142]]}, "relaxed": {"symbols": ["Se", "Pt", "Te"], "cell": [[3.832608, 0.0, 0.0], [-1.916304, 3.319136, 0.0], [0.0, 0.0, 16.727501]], "positions": [[-0.0, 2.212757, 7.0], [-0.0, 0.0, 8.309944], [1.916304, 1.106379, 9.727501]]}}, "alignment": "type II, with electrons in HfSeS and holes in PtSeTe, 0.21 eV apart", "barriers_from_first_into_second_eV": {"electron": 0.92, "hole": -1.2}, "stack": {"principal_strains": [[-0.0009, -0.0009], [0.0009, 0.0009]], "spacing_A": 3.564, "rigid_binding_meV_per_A2": 14.28, "rise_of_second_sheet_by_the_dipole_eV": -0.133, "before_relaxing": {"symbols": ["S", "Hf", "Se", "S", "Hf", "Se", "S", "Hf", "Se", "S", "Hf", "Se", "S", "Hf", "Se", "S", "Hf", "Se", "S", "Hf", "Se", "S", "Hf", "Se", "S", "Hf", "Se", "S", "Hf", "Se", "S", "Hf", "Se", "S", "Hf", "Se", "S", "Hf", "Se", "Se", "Pt", "Te", "Se", "Pt", "Te", "Se", "Pt", "Te", "Se", "Pt", "Te", "Se", "Pt", "Te", "Se", "Pt", "Te", "Se", "Pt", "Te", "Se", "Pt", "Te", "Se", "Pt", "Te", "Se", "Pt", "Te", "Se", "Pt", "Te", "Se", "Pt", "Te"], "cell": [[13.289045, 0.0, 0.0], [6.644523, 11.50865, 0.0], [0.0, 0.0, 23.212276]], "positions": [[11.755694, 9.147902, 9.992775], [10.222343, 10.62337, 8.606879], [9.711225, 8.557714, 7.0], [15.333514, 8.262621, 9.992775], [13.800162, 9.738089, 8.606879], [13.289045, 7.672434, 7.0], [5.622288, 7.37734, 9.992775], [17.377982, 8.852808, 8.606879], [16.866865, 6.787153, 7.0], [9.200108, 6.492059, 9.992775], [7.666757, 7.967527, 8.606879], [7.15564, 5.901872, 7.0], [12.777928, 5.606778, 9.992775], [11.244577, 7.082246, 8.606879], [10.733459, 5.016591, 7.0], [3.066703, 4.721498, 9.992775], [14.822396, 6.196966, 8.606879], [14.311279, 4.13131, 7.0], [6.644523, 3.836217, 9.992775], [5.111171, 5.311685, 8.606879], [4.600054, 3.24603, 7.0], [10.222342, 2.950936, 9.992775], [8.688991, 4.426404, 8.606879], [8.177874, 2.360749, 7.0], [13.800162, 2.065655, 9.992775], [12.266811, 3.541123, 8.606879], [11.755694, 1.475468, 7.0], [4.088937, 1.180374, 9.992775], [2.555586, 2.655842, 8.606879], [2.044468, 0.590187, 7.0], [7.666757, 0.295094, 9.992775], [6.133405, 1.770562, 8.606879], [12.266811, 11.213557, 7.0], [17.889099, 10.918463, 9.992775], [9.711225, 0.885281, 8.606879], [15.844631, 10.328276, 7.0], [8.177874, 10.033182, 9.992775], [0.0, 0.0, 8.606879], [6.133406, 9.442995, 7.0], [4.739682, 7.842434, 16.212276], [16.921306, 9.760542, 14.902332], [15.813886, 7.842433, 13.484775], [11.384204, 7.842434, 16.212276], [10.276784, 9.760542, 14.902332], [9.169364, 7.842433, 13.484775], [14.706465, 5.924326, 16.212276], [13.599045, 7.842434, 14.902332], [12.491625, 5.924325, 13.484775], [8.061943, 5.924326, 16.212276], [6.954523, 7.842434, 14.902332], [5.847102, 5.924325, 13.484775], [11.384204, 4.006217, 16.212276], [10.276784, 5.924325, 14.902332], [9.169364, 4.006217, 13.484775], [1.41742, 2.088109, 16.212276], [13.599045, 4.006217, 14.902332], [12.491625, 2.088108, 13.484775], [4.739682, 4.006217, 16.212276], [3.632261, 5.924325, 14.902332], [2.524841, 4.006217, 13.484775], [8.061943, 2.088109, 16.212276], [6.954523, 4.006217, 14.902332], [5.847102, 2.088108, 13.484775], [11.384204, 0.17, 16.212276], [10.276784, 2.088108, 14.902332], [9.169363, 0.17, 13.484775], [4.739681, 0.17, 16.212276], [3.632261, 2.088108, 14.902332], [2.524841, 0.17, 13.484775], [14.706465, 9.760542, 16.212276], [6.954522, 0.17, 14.902332], [12.491625, 9.760542, 13.484775], [8.061943, 9.760542, 16.212276], [0.31, 0.17, 14.902332], [5.847103, 9.760542, 13.484775]]}, "relaxed": {"symbols": ["S", "Hf", "Se", "S", "Hf", "Se", "S", "Hf", "Se", "S", "Hf", "Se", "S", "Hf", "Se", "S", "Hf", "Se", "S", "Hf", "Se", "S", "Hf", "Se", "S", "Hf", "Se", "S", "Hf", "Se", "S", "Hf", "Se", "S", "Hf", "Se", "S", "Hf", "Se", "Se", "Pt", "Te", "Se", "Pt", "Te", "Se", "Pt", "Te", "Se", "Pt", "Te", "Se", "Pt", "Te", "Se", "Pt", "Te", "Se", "Pt", "Te", "Se", "Pt", "Te", "Se", "Pt", "Te", "Se", "Pt", "Te", "Se", "Pt", "Te", "Se", "Pt", "Te"], "cell": [[13.289045, 0.0, 0.0], [6.644523, 11.50865, 0.0], [0.0, 0.0, 23.286605]], "positions": [[11.751355, 9.143535, 9.994627], [10.222346, 10.622691, 8.608628], [9.709, 8.557624, 7.000889], [15.329142, 8.265283, 9.989398], [13.801058, 9.738561, 8.606038], [13.288188, 7.672879, 7.0], [5.621223, 7.382449, 10.000247], [17.378407, 8.85329, 8.607148], [16.867588, 6.787995, 7.000742], [9.200819, 6.489281, 9.999872], [7.666208, 7.968108, 8.609164], [7.155696, 5.902046, 7.001965], [12.780601, 5.604553, 9.986077], [11.244105, 7.082895, 8.60532], [10.732543, 5.01599, 7.001243], [3.069699, 4.72662, 9.993194], [14.822659, 6.196662, 8.603724], [14.31298, 4.129356, 7.000259], [6.645786, 3.838094, 10.00418], [5.110978, 5.311116, 8.608082], [4.601512, 3.245911, 7.002003], [10.22649, 2.947773, 10.000166], [8.688413, 4.427256, 8.608971], [8.177871, 2.360761, 7.002784], [13.805229, 2.065216, 10.00015], [12.267025, 3.541281, 8.606205], [11.756344, 1.474823, 7.001528], [4.088232, 1.18105, 10.002636], [2.555618, 2.654647, 8.607282], [2.045329, 0.589445, 7.001493], [7.663598, 0.294106, 10.001567], [6.134017, 1.770169, 8.609683], [12.266677, 11.213826, 7.001813], [17.889554, 10.919898, 10.004169], [9.712393, 0.885822, 8.608938], [15.845273, 10.330515, 7.001148], [8.176412, 10.032594, 10.006308], [0.000397, -4.3e-05, 8.609553], [6.133762, 9.443623, 7.001425], [4.740201, 7.841555, 16.284588], [16.922189, 9.760828, 14.977113], [15.817959, 7.838577, 13.570085], [11.383956, 7.843252, 16.285112], [10.276131, 9.761145, 14.97627], [9.169332, 7.846142, 13.560467], [14.705838, 5.923458, 16.285623], [13.598932, 7.843683, 14.979829], [12.488575, 5.926732, 13.572125], [8.060194, 5.923435, 16.285541], [6.953492, 7.841733, 14.975611], [5.848983, 5.919002, 13.559571], [11.382538, 4.006535, 16.285442], [10.27456, 5.925217, 14.978573], [9.16533, 4.008341, 13.559976], [1.417443, 2.087698, 16.284461], [13.597279, 4.004302, 14.978758], [12.485221, 2.087444, 13.560876], [4.740465, 4.004899, 16.286064], [3.634105, 5.922245, 14.978768], [2.522007, 4.001625, 13.5668], [8.061827, 2.088881, 16.286605], [6.953668, 4.004628, 14.978242], [5.848283, 2.08754, 13.557915], [11.38304, 0.170467, 16.28435], [10.274791, 2.088489, 14.977561], [9.171768, 0.17078, 13.55937], [4.74036, 0.17039, 16.285424], [3.632142, 2.086647, 14.977057], [2.524849, 0.17139, 13.556994], [14.707503, 9.761859, 16.28558], [6.956521, 0.17207, 14.978232], [12.496191, 9.766286, 13.566035], [8.062026, 9.760605, 16.283496], [0.310437, 0.169996, 14.97434], [5.848635, 9.758542, 13.557429]]}}, "notes_on_the_results": {"warnings": ["Whatever its alignment is said to be, the junction has next to no gap, by HSE06's or r²SCAN's edges or at the k-points of the strained stack. Electrons can then cross between the sheets, which the stack's coarse k-mesh counts badly, so the dipole, the barriers and the type of alignment are unreliable."]}, "run_times": ["r²SCAN+rVV10 relaxation of a free sheet in VASP, on 9×9 k-points (3 atoms): 1,118 s on 16 vCPUs (AMD EPYC).", "r²SCAN and HSE06 bands of a free sheet in VASP, on 12×12 k-points, 2 runs (3 atoms): 87 to 145 s each on 16 vCPUs (Intel Xeon).", "r²SCAN bands of a free sheet with spin–orbit coupling in VASP, on 24×24 k-points, 2 runs (3 atoms): 318 to 518 s each on 16 vCPUs (AMD EPYC, Intel Xeon).", "r²SCAN+rVV10 relaxation of a free sheet in VASP, on 8×8 k-points (3 atoms): 278 s on 16 vCPUs (AMD EPYC).", "r²SCAN+rVV10 search for the stack's spacing in VASP, on 2×2 k-points (75 atoms): 2,639 s on 60 vCPUs (AMD EPYC).", "r²SCAN+rVV10 relaxation of the stack in VASP, on 2×2 k-points (75 atoms): 1,583 s on 60 vCPUs (AMD EPYC).", "r²SCAN+rVV10 energy and dipole of the stack in VASP, on 2×2 k-points (75 atoms): 1,106 s on 60 vCPUs (AMD EPYC).", "r²SCAN+rVV10 energy and dipole of the stack's lower sheet in VASP, on 2×2 k-points (39 atoms): 701 s on 60 vCPUs (AMD EPYC).", "r²SCAN+rVV10 energy and dipole of the stack's upper sheet in VASP, on 2×2 k-points (36 atoms): 414 s on 60 vCPUs (AMD EPYC)."]}